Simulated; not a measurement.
{"formula": "Na3Sr3Sb2P", "space_group": "P-62m", "property": "spin–orbit splittings at the band edges", "method": {"name": "r²SCAN with spin–orbit coupling", "program": "dft", "known_error": "In our tests on 11 semiconductors with no atom heavier than tellurium, r²SCAN's split-off energies were typically 5% under the measured ones (in Carrier and Wei, arXiv:cond-mat/0403409), while its gaps are usually too narrow, and its spin splittings have had only one test against measurement (Sakano et al., arXiv:1205.3005)."}, "notes": ["The bands, and so the gap, were made self-consistent with spin–orbit coupling, with no atom moved.", "The remaining notes are on the crystal's structure and ground state.", "The gap in r²SCAN+rVV10 is typically 20 to 30% too narrow, by our tests."], "caution": "Some of these results are doubtful; see the notes after them.", "structure": {"cell": {"a": 8.049, "c": 4.729}, "sites": [["Na", "3f", 0.2313, 0, 0], ["Sr", "3g", 0.6032, 0, 0.5], ["Sb", "2c", "1/3", "2/3", 0], ["P", "1b", 0, 0, 0.5]], "relaxed_in": "r²SCAN+rVV10", "starting_structure": "a calculated one from the Open Quantum Materials Database"}, "values": {"r²SCAN_gap_without_the_coupling_eV": 1.59, "r²SCAN_gap_with_the_coupling_eV": 1.52, "valence_top_at": "Γ", "conduction_bottom_at": "Γ", "valence_spin_splitting_meV": 0, "valence_spin_splitting_coefficient_α_eV_Å": "under 0.05", "conduction_spin_splitting_meV": 0, "conduction_spin_splitting_coefficient_α_eV_Å": "under 0.05"}, "ground_state": {"method": "r²SCAN+rVV10", "program": "dft", "energy_above_hull_meV_per_atom": 17, "magnetic_order": "none"}, "notes_on_the_results": {"notes": ["Without the coupling, the valence edge at Γ has three levels within 332 meV. With it, the second pair of levels there lies 296 meV lower than the first, and the third 572 meV lower. The closest fit to one threefold level has a split-off energy of 350 meV. That doesn't count as a value, since levels so far apart may be unrelated, and fit by chance.", "Without the coupling, the conduction edge isn't a threefold level that lies clear of the other bands, so it gets no split-off energy.", "Spins at the valence edge: the band's two branches lie within 1 meV of each other. Near Γ they have no splitting that is linear in k, or one with a coefficient under 0.05 eV Å.", "Spins at the conduction edge: the band's two branches lie within 1 meV of each other. Near Γ they have no splitting that is linear in k, or one with a coefficient under 0.05 eV Å."]}, "run_times": {"this_property": ["r²SCAN single point, 2 runs (9 atoms): 6 s (45 k-points) and 25 s (200 k-points) on 4 vCPUs (Intel Xeon).", "r²SCAN single point with band energies, 2 runs (9 atoms, 45 k-points): 10 s (bands at 3 k-points) and 31 s (bands at 49 k-points) on 4 vCPUs (Intel Xeon).", "r²SCAN+SOC single point with band energies (9 atoms, 45 k-points, with a search for the band edges over many further k-points): 25 s on 16 vCPUs (Intel Xeon).", "Together these used 11 vCPU-minutes."]}}